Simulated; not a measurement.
{"material": "amorphous Hf₀.₈Mg₀.₂O₁.₈ on monolayer MoS₂", "family": "amorphous insulators on monolayer channels", "design": {"channel": "MoS2", "host": "Hf", "guest": "Mg", "share": 0.2, "nitrogen": 0}, "what": "one cell of amorphous Hf₀.₈Mg₀.₂O₁.₈", "formula": "Hf28Mg7O63", "method": "Quenched from the melt with the learned potential PET-MAD, which also gave the vibrations, and relaxed with its cell in r²SCAN (our DFT code). The gap with vibrations is from one snapshot, so its difference from the gap at rest is noisy. A gap is at Γ. It passes over one filled level for every 20 anions, and up to as many empty ones that are spread over fewer than ten atoms. The optical permittivity is from r²SCAN in VASP.", "check_against_measurements": {"summary": "This method failed its check, against 20 barriers for holes by photoemission on MoS₂ and WS₂ of one or more layers. A change of insulator was 1.31 eV off (root mean square), where 0.5 was allowed and predicting no change gives 1.28. The values were 1.0 eV off, and the worst, one each of TiO₂ and ZnO, 2.5 eV. Three changes of channel on silica were 0.95 eV off, against 0.57. Six conduction edges by internal photoemission were from 0.4 eV too low to 1.4 eV too high. These figures are from before hydrogen was tethered to the anions in the melt. The channel's gap, which the barrier for electrons subtracts, is unchecked, as are the density, the permittivity and the bonds.", "properties": {}}, "caveats": ["By our own rule, a cell is partly crystallised if its cations' strongest Bragg peak is over half a perfect crystal's. Glassy ones have 0.15 to 0.4 of it, and some lie between.", "The hybrid's gaps of these glasses can miss those of real films by about 2 eV either way. Silica's is 9.9 eV against a measured 8.9 (Afanas'ev and Stesmans, 2000)."], "quench_ps": 13.8, "partly_crystallised": true, "density_g_cm3": 8.116, "optical_permittivity_zz": 3.843, "gap_ev": {"r2scan": 4.662, "hse06": 5.754, "dielectric_dependent_pbe0": 6.606, "dielectric_dependent_pbe0_with_vibrations": 6.372}, "cations": {"Hf": {"anions_around": 6.214, "median_bond_angstrom": 2.098}, "Mg": {"anions_around": 4.857, "median_bond_angstrom": 2.056}}, "largest_force_left_ev_angstrom": 0.055, "structure_from_learned_potential": {"lattice_angstrom": [[10.836, 0.0, 0.0], [0.0, 10.836, 0.0], [0.0, 0.0, 10.836]], "sites_fractional": [["O", 0.5583, 0.9305, 0.0077], ["Hf", 0.0484, 0.4892, 0.3937], ["Hf", 0.182, 0.4333, 0.1183], ["O", 0.9139, 0.8925, 0.2337], ["Hf", 0.2405, 0.5424, 0.6616], ["Hf", 0.8796, 0.8051, 0.8521], ["O", 0.6606, 0.1507, 0.8927], ["O", 0.6848, 0.2619, 0.4231], ["Mg", 0.8372, 0.4453, 0.2389], ["O", 0.2077, 0.5036, 0.2999], ["O", 0.223, 0.2505, 0.1724], ["O", 0.4143, 0.9913, 0.8363], ["O", 0.8818, 0.7432, 0.5744], ["O", 0.1063, 0.0382, 0.2153], ["Mg", 0.8774, 0.9749, 0.4151], ["Hf", 0.1987, 0.157, 0.002], ["O", 0.3603, 0.2217, 0.9278], ["O", 0.2295, 0.6061, 0.073], ["O", 0.8589, 0.4522, 0.4367], ["Hf", 0.5514, 0.8039, 0.8654], ["O", 0.1852, 0.8336, 0.1798], ["Hf", 0.5386, 0.2414, 0.5482], ["O", 0.7229, 0.7504, 0.9559], ["O", 0.1264, 0.3567, 0.9569], ["O", 0.4471, 0.2543, 0.3804], ["O", 0.2135, 0.1323, 0.3863], ["O", 0.8809, 0.1547, 0.3366], ["O", 0.578, 0.0634, 0.6194], ["O", 0.3941, 0.7459, 0.9458], ["Hf", 0.0109, 0.9457, 0.0821], ["O", 0.9198, 0.3826, 0.6617], ["Hf", 0.6942, 0.1609, 0.2651], ["O", 0.3441, 0.0469, 0.0945], ["Hf", 0.7345, 0.5461, 0.9371], ["O", 0.7267, 0.32, 0.1687], ["O", 0.7943, 0.5611, 0.1086], ["O", 0.187, 0.7521, 0.4123], ["Hf", 0.0809, 0.7875, 0.5859], ["Hf", 0.2617, 0.6806, 0.2502], ["O", 0.9661, 0.7624, 0.0258], ["O", 0.7084, 0.2611, 0.6492], ["Hf", 0.1806, 0.9334, 0.3539], ["Hf", 0.8484, 0.2672, 0.516], ["O", 0.3729, 0.4341, 0.1048], ["Hf", 0.8639, 0.7198, 0.1796], ["Mg", 0.3006, 0.8743, 0.0348], ["O", 0.757, 0.0812, 0.1179], ["Hf", 0.5382, 0.3918, 0.1772], ["O", 0.8541, 0.6136, 0.7964], ["O", 0.1578, 0.9712, 0.9596], ["Hf", 0.5212, 0.5504, 0.491], ["Mg", 0.1339, 0.9906, 0.7775], ["O", 0.2303, 0.9354, 0.6289], ["O", 0.1445, 0.1685, 0.8114], ["O", 0.542, 0.739, 0.4605], ["O", 0.9988, 0.1579, 0.0581], ["Hf", 0.3825, 0.1213, 0.2743], ["Hf", 0.4053, 0.9832, 0.6587], ["O", 0.7358, 0.8902, 0.7465], ["Mg", 0.3096, 0.2912, 0.7734], ["O", 0.4294, 0.7342, 0.2247], ["O", 0.5187, 0.2075, 0.1451], ["Mg", 0.2078, 0.2321, 0.5382], ["O", 0.3637, 0.1785, 0.6292], ["Hf", 0.5522, 0.8464, 0.3125], ["O", 0.8693, 0.9633, 0.9556], ["Hf", 0.8629, 0.5594, 0.613], ["Hf", 0.4125, 0.5601, 0.9561], ["O", 0.5029, 0.4062, 0.6043], ["Hf", 0.7435, 0.0923, 0.7196], ["Hf", 0.0602, 0.2056, 0.2789], ["Hf", 0.6846, 0.7968, 0.5798], ["O", 0.5634, 0.495, 0.3239], ["O", 0.3413, 0.5695, 0.517], ["O", 0.5681, 0.6159, 0.8494], ["O", 0.0401, 0.9343, 0.471], ["Hf", 0.0177, 0.3124, 0.8056], ["O", 0.0547, 0.3009, 0.4484], ["O", 0.0089, 0.871, 0.7416], ["Hf", 0.4958, 0.1032, 0.9776], ["O", 0.8953, 0.1704, 0.817], ["O", 0.5151, 0.8256, 0.6808], ["O", 0.5609, 0.0341, 0.2874], ["O", 0.8611, 0.0899, 0.5754], ["Hf", 0.8229, 0.2023, 0.9894], ["O", 0.1895, 0.7021, 0.7132], ["O", 0.1691, 0.3633, 0.6749], ["O", 0.3358, 0.4807, 0.8137], ["O", 0.9592, 0.616, 0.2926], ["O", 0.6844, 0.6019, 0.5859], ["O", 0.0132, 0.3825, 0.2181], ["O", 0.7126, 0.9015, 0.4369], ["Mg", 0.7216, 0.914, 0.0671], ["O", 0.3679, 0.951, 0.3623], ["O", 0.0588, 0.5777, 0.5586], ["O", 0.8477, 0.3807, 0.9269], ["O", 0.6921, 0.7929, 0.205], ["O", 0.5789, 0.4682, 0.0156]]}, "structure_after_r2scan": {"lattice_angstrom": [[10.558, 0.176, 0.005], [0.176, 11.121, -0.149], [0.005, -0.149, 10.766]], "sites_fractional": [["O", 0.5551, 0.9225, 0.0209], ["Hf", 0.0488, 0.4854, 0.3871], ["Hf", 0.1814, 0.4327, 0.1153], ["O", 0.8826, 0.9052, 0.2137], ["Hf", 0.243, 0.5376, 0.6627], ["Hf", 0.8847, 0.8047, 0.8507], ["O", 0.6575, 0.1518, 0.8756], ["O", 0.668, 0.2669, 0.4184], ["Mg", 0.8301, 0.4475, 0.2333], ["O", 0.2112, 0.5067, 0.2963], ["O", 0.2206, 0.2498, 0.1743], ["O", 0.4303, 0.9909, 0.8427], ["O", 0.8846, 0.7357, 0.5819], ["O", 0.0842, 0.0313, 0.2314], ["Mg", 0.8703, 0.9781, 0.4071], ["Hf", 0.2056, 0.1565, 0.0004], ["O", 0.3719, 0.2148, 0.936], ["O", 0.2236, 0.6023, 0.0713], ["O", 0.8543, 0.452, 0.4303], ["Hf", 0.5479, 0.8059, 0.8681], ["O", 0.1794, 0.8367, 0.1827], ["Hf", 0.5328, 0.2431, 0.5594], ["O", 0.7265, 0.751, 0.9536], ["O", 0.1283, 0.3519, 0.9547], ["O", 0.4095, 0.2491, 0.4123], ["O", 0.2072, 0.123, 0.3887], ["O", 0.8744, 0.1598, 0.3301], ["O", 0.5826, 0.0609, 0.6116], ["O", 0.3882, 0.7497, 0.9456], ["Hf", 0.0148, 0.9446, 0.0803], ["O", 0.915, 0.3805, 0.6574], ["Hf", 0.6926, 0.1651, 0.2601], ["O", 0.3467, 0.0494, 0.1038], ["Hf", 0.7385, 0.5523, 0.9316], ["O", 0.7303, 0.3184, 0.1564], ["O", 0.8083, 0.5644, 0.102], ["O", 0.1972, 0.7553, 0.4162], ["Hf", 0.0824, 0.7814, 0.5848], ["Hf", 0.2553, 0.6819, 0.2485], ["O", 0.9744, 0.7653, 0.0242], ["O", 0.7089, 0.2562, 0.6484], ["Hf", 0.1794, 0.9346, 0.363], ["Hf", 0.8412, 0.2704, 0.5119], ["O", 0.3725, 0.4314, 0.0934], ["Hf", 0.8684, 0.7202, 0.1769], ["Mg", 0.3108, 0.8803, 0.0479], ["O", 0.7137, 0.092, 0.0904], ["Hf", 0.54, 0.3955, 0.168], ["O", 0.8677, 0.6106, 0.7986], ["O", 0.1644, 0.9756, 0.9606], ["Hf", 0.525, 0.5474, 0.4921], ["Mg", 0.1312, 0.9951, 0.7746], ["O", 0.2351, 0.9373, 0.6262], ["O", 0.15, 0.1678, 0.8131], ["O", 0.5456, 0.7299, 0.4556], ["O", 0.9933, 0.1568, 0.064], ["Hf", 0.3834, 0.1192, 0.2844], ["Hf", 0.4112, 0.9883, 0.6638], ["O", 0.7393, 0.8909, 0.744], ["Mg", 0.3093, 0.2934, 0.7879], ["O", 0.4237, 0.7366, 0.2206], ["O", 0.5101, 0.2172, 0.1675], ["Mg", 0.2314, 0.243, 0.5262], ["O", 0.3676, 0.179, 0.647], ["Hf", 0.5502, 0.8441, 0.317], ["O", 0.8692, 0.9622, 0.955], ["Hf", 0.8684, 0.556, 0.6146], ["Hf", 0.4104, 0.5681, 0.9581], ["O", 0.5031, 0.4104, 0.6076], ["Hf", 0.7493, 0.0857, 0.7109], ["Hf", 0.0592, 0.2059, 0.2747], ["Hf", 0.686, 0.7905, 0.5802], ["O", 0.5616, 0.4899, 0.3205], ["O", 0.3425, 0.5713, 0.518], ["O", 0.5684, 0.6206, 0.8476], ["O", 0.0288, 0.9192, 0.4686], ["Hf", 0.0168, 0.3104, 0.8018], ["O", 0.0609, 0.3049, 0.4419], ["O", 0.0112, 0.8743, 0.7401], ["Hf", 0.5142, 0.0977, 0.9907], ["O", 0.901, 0.1663, 0.812], ["O", 0.5154, 0.8266, 0.6801], ["O", 0.5708, 0.0346, 0.2921], ["O", 0.866, 0.0963, 0.5627], ["Hf", 0.8194, 0.2048, 0.9818], ["O", 0.189, 0.6962, 0.7146], ["O", 0.1719, 0.3632, 0.6772], ["O", 0.3368, 0.481, 0.8194], ["O", 0.9651, 0.6271, 0.2979], ["O", 0.6854, 0.5995, 0.5924], ["O", 0.0102, 0.386, 0.2157], ["O", 0.7129, 0.8922, 0.4402], ["Mg", 0.727, 0.9138, 0.0807], ["O", 0.3747, 0.9502, 0.3653], ["O", 0.0633, 0.5707, 0.5558], ["O", 0.8486, 0.3767, 0.919], ["O", 0.6868, 0.7794, 0.2055], ["O", 0.5834, 0.4807, 0.0159]]}, "run_times": ["r²SCAN and HSE06 on the channel in our DFT code, 2 runs (3 to 12 atoms): 8 to 30 s each on 16 vCPUs (AMD EPYC, Intel Xeon).", "melt, quench and vibrations of the glass with PET-MAD, 6 runs (98 atoms): 1,162 to 2,651 s each on 4 vCPUs (AMD EPYC, Intel Xeon).", "r²SCAN relaxation of the glass in our DFT code, 6 runs (98 atoms): 187 to 298 s each on 16 vCPUs (AMD EPYC).", "levels of the glass in our DFT code, once with HSE06 and twice with dielectric-dependent PBE0, 6 runs (98 atoms): 358 to 426 s each on 16 vCPUs (AMD EPYC).", "melt and quench of the film with PET-MAD, 16 runs (124 atoms): 1,850 to 2,844 s each on 4 vCPUs (AMD EPYC).", "relaxation of the sheet on the film with PET-MAD and D3, 16 runs (160 atoms): 450 to 684 s each on 4 vCPUs (AMD EPYC).", "r²SCAN+rVV10 relaxation of the stack in our DFT code, 16 runs (160 atoms): 81 to 270 s each on 16 vCPUs (AMD EPYC, Intel Xeon)."]}